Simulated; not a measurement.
{"formula": "La3YSb3", "space_group": "C2", "property": "electric field gradients and quadrupole couplings", "method": {"name": "r²SCAN+rVV10", "program": "dft", "known_error": "In our tests on 74 crystals, 83 quadrupole couplings of various elements lay typically 10% from the measured ones, and within 25% four times in five, though small ones can be far off."}, "notes": ["The gradients are for atoms at rest. Vzz is the tensor's principal value of largest size. A coupling is the size of eQVzz/h, for the isotope's tabulated quadrupole moment Q (Stone, IAEA, INDC(NDS)-0833, 2021). A site's number counts its element's sites in the structure's order.", "Spin–orbit coupling is left out, which can move the gradients at and beside Sb. In our tests it moved some heavy elements' by next to nothing, and Bi's in Bi₂Se₃ by over half.", "At La1, La2, La3 and Y, a coarser mesh of k-points may change the gradient by up to a quarter, or by 0.04 × 10²¹ V/m² where it is small."], "caution": "Some of these results are doubtful; see the notes after them.", "structure": {"cell": {"a": 13.443, "b": 9.546, "c": 9.537, "beta": 134.7}, "sites": [["La", "4c", 0.0658, 0, 0.3891], ["La", "4c", 0.1777, 0.2421, 0.1031], ["La", "4c", 0.1754, 0.3885, 0.7465], ["Y", "4c", 0.0708, 0.638, 0.253], ["Sb", "2a", 0, 0.9312, 0], ["Sb", "2b", 0, 0.6937, 0.5], ["Sb", "4c", 0.132, 0.3231, 0.3787], ["Sb", "4c", 0.2371, 0.5692, 0.1187]], "relaxed_in": "r²SCAN+rVV10", "starting_structure": "a calculated one from the Materials Project"}, "values": {"sites": {"La1": {"Vzz_1e21_V_per_m2": 4.8, "asymmetry": 0.91, "isotope": "139La", "quadrupole_coupling_size_MHz": 23.9, "highest_NQR_line_MHz": 4.68}, "La2": {"Vzz_1e21_V_per_m2": -6.53, "asymmetry": 0.09, "isotope": "139La", "quadrupole_coupling_size_MHz": 32.5, "highest_NQR_line_MHz": 6.96}, "La3": {"Vzz_1e21_V_per_m2": -6.5, "asymmetry": 0.17, "isotope": "139La", "quadrupole_coupling_size_MHz": 32.4, "highest_NQR_line_MHz": 6.92}, "Y": {"Vzz_1e21_V_per_m2": -1.27, "asymmetry": 0.58}, "Sb1": {"Vzz_1e21_V_per_m2": 8.47, "asymmetry": 0.65, "Vzz_axis": "along b", "isotope": "121Sb", "quadrupole_coupling_size_MHz": 111, "highest_NQR_line_MHz": 31.2}, "Sb2": {"Vzz_1e21_V_per_m2": -5.58, "asymmetry": 0.44, "Vzz_axis": "at 82° to its shortest bond (to Y)", "isotope": "121Sb", "quadrupole_coupling_size_MHz": 73.3, "highest_NQR_line_MHz": 21.2}, "Sb3": {"Vzz_1e21_V_per_m2": 8.23, "asymmetry": 0.69, "Vzz_axis": "at 62° to its shortest bond (to Y)", "isotope": "121Sb", "quadrupole_coupling_size_MHz": 108, "highest_NQR_line_MHz": 30.1}, "Sb4": {"Vzz_1e21_V_per_m2": 7.38, "asymmetry": 0.56, "Vzz_axis": "at 88° to its shortest bond (to Y)", "isotope": "121Sb", "quadrupole_coupling_size_MHz": 96.9, "highest_NQR_line_MHz": 27.6}}}, "ground_state": {"method": "r²SCAN+rVV10", "program": "dft", "energy_above_hull_meV_per_atom": 28, "magnetic_order": "none"}, "notes_on_the_results": {"notes": ["By Löwdin's projections, Sb1's p orbital along the axis of Vzz holds 1.26 electrons, and the two across it 1.26 each on average; Sb3's p orbital along the axis of Vzz holds 1.26 electrons, and the two across it 1.27 each on average; Sb4's p orbital along the axis of Vzz holds 1.26 electrons, and the two across it 1.28 each on average. These counts move charge from anions to cations, so they compare only between sites with like neighbours, and to about 0.03 electron. In our tests an imbalance of under 0.2 electron followed the gradient poorly.", "Where the asymmetry is near 1, Vzz's sign and axis say little."]}, "run_times": {"this_property": ["r²SCAN+rVV10 single point with electric field gradients, 2 runs (14 atoms): 36 s (6×6×6 k-mesh) and 65 s (500 k-points) on 16 vCPUs (AMD EPYC).", "r²SCAN+rVV10 single point (14 atoms, 6×6×6 k-mesh): 69 s on 16 vCPUs (AMD EPYC).", "Together these used 45 vCPU-minutes."]}}